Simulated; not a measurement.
{"formula": "NaHSO4", "space_group": "P2_1/c", "property": "electric field gradients and quadrupole couplings", "method": {"name": "r²SCAN", "program": "dft", "known_error": "In our tests on 74 crystals, 83 quadrupole couplings of various elements lay typically 10% from the measured ones, and within 25% four times in five, though small ones can be far off."}, "notes": ["The gradients are for atoms at rest. Vzz is the tensor's principal value of largest size. A coupling is the size of eQVzz/h, for the isotope's tabulated quadrupole moment Q (Stone, IAEA, INDC(NDS)-0833, 2021). A site's number counts its element's sites in the structure's order.", "Our tests had no ²H. Where water or a CH₃, NH₃ or NH₄ group turns, a measured coupling is an average, and can be far smaller.", "The remaining notes are on the crystal's structure and ground state.", "The gap in r²SCAN is typically 20 to 30% too narrow, by our tests."], "caution": "Some of these results are doubtful; see the notes after them.", "values": {"sites": {"Na": {"Vzz_1e21_V_per_m2": 0.4, "asymmetry": 0.87, "Vzz_axis": "at 64° to its shortest bond (to O)", "isotope": "23Na", "quadrupole_coupling_size_MHz": 1.01, "highest_NQR_line_MHz": 0.565}, "H": {"Vzz_1e21_V_per_m2": 2.89, "asymmetry": 0.16, "isotope": "2H", "quadrupole_coupling_size_MHz": 0.2, "highest_NQR_line_MHz": 0.158}, "S": {"Vzz_1e21_V_per_m2": 5.55, "asymmetry": 0.22, "isotope": "33S", "quadrupole_coupling_size_MHz": 9.31, "highest_NQR_line_MHz": 4.69}, "O1": {"Vzz_1e21_V_per_m2": 12.9, "asymmetry": 0.15, "isotope": "17O", "quadrupole_coupling_size_MHz": 7.96, "highest_NQR_line_MHz": 2.38}, "O2": {"Vzz_1e21_V_per_m2": -15.0, "asymmetry": 0.94, "isotope": "17O", "quadrupole_coupling_size_MHz": 9.31, "highest_NQR_line_MHz": 2.48}, "O3": {"Vzz_1e21_V_per_m2": 13.1, "asymmetry": 0.15, "isotope": "17O", "quadrupole_coupling_size_MHz": 8.13, "highest_NQR_line_MHz": 2.43}, "O4": {"Vzz_1e21_V_per_m2": 13.2, "asymmetry": 0.05, "isotope": "17O", "quadrupole_coupling_size_MHz": 8.18, "highest_NQR_line_MHz": 2.45}}}, "structure": {"cell": {"a": 5.128, "b": 7.522, "c": 9.292, "beta": 113.06}, "sites": [["Na", "4e", 0.0132, 0.0059, 0.2968], ["H", "4e", 0.3885, 0.542, 0.6256], ["S", "4e", 0.4038, 0.2244, 0.0628], ["O", "4e", 0.2291, 0.1237, 0.5607], ["O", "4e", 0.2831, 0.067, 0.1323], ["O", "4e", 0.2983, 0.7447, 0.3349], ["O", "4e", 0.3641, 0.1698, 0.9038]], "relaxed_in": "r²SCAN", "starting_structure": "a calculated one from the Materials Project"}, "ground_state": {"method": "r²SCAN", "program": "dft", "energy_above_hull_meV_per_atom": 0, "magnetic_order": "none"}, "notes_on_the_results": {"notes": ["Where the asymmetry is near 1, Vzz's sign and axis say little."]}, "run_times": {"this_property": ["r²SCAN single point with electric field gradients (28 atoms, 128 k-points): 8 s on 16 vCPUs (AMD EPYC)."]}}